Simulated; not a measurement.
{"formula": "Mg2RhZn6", "space_group": "P4_2/mnm", "property": "relaxed structure and formation energy", "method": {"name": "r²SCAN", "program": "dft", "known_error": "On alloys and other crystals with few anions or none in our tests, it missed measured formation enthalpies by 0.05 eV per atom and volumes by 1.5% on average. Its competing phases and elements may have used any of our builds. Put on one zero, their energies agreed within 0.13 meV per atom in nine of ten, but about one magnetic run in fifty ended in another state."}, "notes": ["The hull is built from a list of measured and predicted phases of these elements, in the same method. Most of those were relaxed by a learned potential and then loosely by DFT, which in a few left the potential's cell as it was.", "In our tests the cohesive energies of 22 transition metals missed by 0.4 eV per atom on average, and a compound carries its elements' errors in proportion.", "The states at the Fermi level are averaged over about 0.1 eV.", "A label such as Zn1 counts that element's sites, in the structure's order.", "The formation energy is relative to hcp Mg, fcc Rh and hcp Zn.", "Our list of phases has no other structure of this formula, so none was compared."], "structure": {"cell": {"a": 8.299, "c": 3.841}, "sites": [["Mg", "4f", 0.3398, 0.3398, 0], ["Rh", "2a", 0, 0, 0], ["Zn", "4g", 0.3336, 0.6664, 0], ["Zn", "8i", 0.002, 0.6636, 0]], "relaxed_in": "r²SCAN", "before_relaxation": {"source": "a calculated one from the Alexandria database", "space_group": "P4_2/mnm", "cell": {"a": 8.478, "c": 3.842}, "sites": [["Mg", "4f", 0.3391, 0.3391, 0], ["Rh", "2a", 0, 0, 0], ["Zn", "4g", 0.3361, 0.6639, 0], ["Zn", "8i", 0.0013, 0.6629, 0]]}}, "values": {"formation_energy_eV_per_atom": -0.19, "energy_above_hull_meV_per_atom": 96, "cohesive_energy_eV_per_atom": 2.16, "band_gap_eV": 0.0, "states_at_fermi_level_per_eV_per_atom": 0.24, "unenhanced_sommerfeld_coefficient_mJ_per_K2_per_mol_of_atoms": 0.57, "density_g_per_cm3": 6.83, "volume_Å3_per_atom": 14.7, "magnetic_order": "none", "dimensions_of_bonding": 3, "is_polar": false, "nearest_neighbours_Å": {"Mg–Rh": 2.69, "Mg–Zn": 2.71, "Zn–Zn": 2.72}, "neighbours": {"Mg": "2 Rh at 2.69 Å and 10 Zn at 2.71 to 2.84 Å [cuboctahedron]", "Rh": "4 Mg at 2.69 Å and 8 Zn (4 at 2.74 and 4 at 2.79 Å) [cuboctahedron]", "Zn1": "4 Mg (2 at 2.71 and 2 at 2.80 Å), 2 Rh at 2.74 Å and 6 Zn (2 at 2.75 and 4 at 2.76 Å) [cuboctahedron]", "Zn2": "8 Zn (5 at 2.72, 1 at 2.75 and 2 at 2.76 Å), 3 Mg (2 at 2.75 and 1 at 2.84 Å) and 1 Rh at 2.79 Å [cuboctahedron]"}, "shortest_distances_of_other_pairs_Å": {"Mg–Mg": 3.76, "Rh–Rh": 3.84}, "lowest_mixture_of_other_formulas": [{"formula": "Mg2RhZn3", "space_group": "R-3m", "share_of_atoms": 0.359, "formation_energy_eV_per_atom": -0.399, "structure_is_from": "Alexandria"}, {"formula": "Rh2Zn11", "space_group": "I-43m", "share_of_atoms": 0.333, "formation_energy_eV_per_atom": -0.275, "structure_is_from": "the Materials Project"}, {"formula": "MgZn2", "space_group": "P6_3/mmc", "share_of_atoms": 0.308, "formation_energy_eV_per_atom": -0.165, "structure_is_from": "the Materials Project"}], "energy_above_that_mixture_meV_per_atom": 96}, "notes_on_the_results": {"notes": ["DFT reaches this structure both by itself and after a learned potential has taken the relaxation's first steps. No distortion of lower symmetry was looked for, except any that an order of spins or orbitals brings, so the crystal may be unstable against one.", "No lower state came from starting with parallel or opposed spins."]}, "run_times": {"relaxation_and_ground_state": ["The learned potential PET-MAD, first guess at the structure, which DFT may not use (18 atoms): 19 s on 4 vCPUs (AMD EPYC).", "r²SCAN single point, 9 runs (18 atoms): from 14 s (126 k-points, light settings) to 32 s (126 k-points, spin-polarised, light settings) on 4 vCPUs (Intel Xeon), summing to 3.5 min.", "r²SCAN single point, 3 runs (spin-polarised, light settings): from 10 s (18 atoms, 126 k-points) to 30 s (36 atoms, 72 k-points) on 16 vCPUs, summing to 51 s.", "r²SCAN relaxation, 4 runs (18 atoms): from 8 s (160 k-points, 8 steps) to 17 s (144 k-points, 6 steps) on 16 vCPUs, summing to 51 s.", "r²SCAN single point with band energies (18 atoms, 160 k-points, bands at 109 k-points): 20 s on 16 vCPUs (Intel Xeon).", "Together these used 48 vCPU-minutes."]}}